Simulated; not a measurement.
{"title": "Diffusion of Bi through Mo, by vacancies", "series": ["Bi in elemental metals, on the host's site", "Guests in Mo, on the host's site"], "method": "Plane-wave PAW DFT in our DFT code, in a neutral periodic cell of the ideal crystal, of fixed size, at 0 K, with no zero-point energy or spin–orbit coupling. The learned potential PET-OMat-S 1.0 proposed starting structures, and gives none of the values. r²SCAN relaxed them with quicker settings: a 2×2×2 k-mesh, a smearing of 0.2 eV, coarser grids, larger cores for a host's late metals, and plane waves that fade out around 390 eV. r²SCAN's energies are single points at those structures, on a 5×5×5 mesh (interpolated from a coarser one) with that cutoff at 450 eV and a search for lower electronic and magnetic states, and are extrapolated from a smearing of 0.1 eV to none. PBEsol, RPBE and optB86b-vdW gave single points on the coarse mesh, with spin only where r²SCAN has moments and with those structures stretched to each one's own lattice, and take r²SCAN's correction for the mesh.", "search": "The potential found 3 forms and tried 21 paths between them. r²SCAN then made 5 relaxations, screened the saddles that could matter by single points, and made 3 climbing-image elastic bands, from bent starts. No saddle's vibrations were calculated. The search allows one vacancy, within 5.0 Å of the guest, and at most one host atom on a wrong site, so it leaves out clusters of vacancies. This is diffusion through the perfect lattice, while in a real film grain boundaries are often much faster.", "definitions": "The migration barrier is the highest saddle of the lowest path found on which the guest can travel without end, over the defect's lowest form. The pair has to travel as a whole, so the vacancy must also get round the guest, or leave it and come back. A binding energy is positive where the two attract. The activation energies are the highest saddle over the lone guest on its site, with and without the cost of making the vacancy, and hold at low temperature while few guests are paired. But where a vacancy costs less than the binding energy, most guests on these sites are paired in equilibrium, so the one with equilibrium vacancies counts from the pair, and equals the migration barrier. Clusters aren't allowed for. A guest that prefers another sort of site has to pay that difference too. A removed host atom joins the host. A relaxation volume is by how much the defect would swell a free crystal, and directions are on the conventional cell's three axes.", "known_errors": "Against measurements, the main method's activation energies were 7% off on average (0.23 eV, and at worst 32% too low, for Pt in Pt) for self-diffusion in 9 metals, and 6% off on average (0.22 eV, and at worst 17% too high, for Al in Zr) for 14 solutes in Ni, W, Ti and Zr. Differences between guests in one host were off by 0.28 eV, which is 74% of their mean size, and 10 of the 11 over 0.3 eV had the right sign. That misses our mark for the differences. The barrier wasn't checked apart from the other terms. In tests, a final mesh 1.6 times as dense moved 9 barriers by 0.01 eV on average (0.4% of their size, and 0.03 eV at most), and 21 vacancies' formation energies by 0.03 eV on average (1.4% of their size, and 0.13 eV at most). Cells of twice the size moved 14 barriers by 0.09 eV on average (3.0% of their size, and 0.39 eV at most), and 12 vacancies' formation energies by 0.07 eV on average (2.3% of their size, and 0.29 eV at most). VASP in our DFT code's place moved 7 barriers by 0.01 eV on average (0.3% of their size, and 0.02 eV at most), and 4 vacancies' formation energies by 0.01 eV on average (0.3% of their size, and 0.02 eV at most). The search can miss a lower path or form. Of 53 routes that a test searched again, twice as hard and with other potentials, 4 ended with a saddle or a resting form over 0.1 eV lower, and 2 with one that much higher, by up to 23% of the barrier. Binding energies are less sure in proportion. The denser mesh moved 7 of them by 0.03 eV on average (9% of their size, and 0.06 eV at most), and the larger cells moved 10 by 0.04 eV (10%, and 0.14 eV at most).", "host": {"name": "Mo", "structure": "body-centred cubic", "space_group": "Im-3m (229)", "r²SCAN lattice constants, Å": [3.151, 3.151, 3.151], "r²SCAN bulk modulus, GPa": 273, "supercell": "108 sites, at least 13.37 Å from their images"}, "values": {"migration barrier, eV": {"r²SCAN": 1.98, "PBEsol": 1.85, "RPBE": 1.79, "optB86b-vdW": 1.79}, "vacancy's formation energy, eV": {"r²SCAN": 3.11, "PBEsol": 2.98, "RPBE": 2.79, "optB86b-vdW": 2.9}, "activation energy with equilibrium vacancies, eV": {"r²SCAN": 4.03, "PBEsol": 3.88, "RPBE": 3.61, "optB86b-vdW": 3.75}, "binding energy of the lowest pair, eV": {"r²SCAN": 1.06, "PBEsol": 0.95, "RPBE": 0.98, "optB86b-vdW": 0.94}, "activation energy at a fixed concentration of vacancies, eV": {"r²SCAN": 0.92, "PBEsol": 0.9, "RPBE": 0.82, "optB86b-vdW": 0.85}, "r²SCAN binding energy of a pair 4.46 Å apart, partly with the quicker settings, eV": 0.06, "the path's highest hop that moves the guest": {"in which": "the guest moves 1.96 Å", "its top over the lowest pair, eV": {"r²SCAN": 0.4, "PBEsol": 0.33, "RPBE": 0.28, "optB86b-vdW": 0.31}}, "directions": "That barrier is for travel in all three dimensions.", "agreement": "r²SCAN, PBEsol, RPBE and optB86b-vdW put the migration barrier from 1.79 to 1.98 eV, a spread of 10% of r²SCAN's value."}, "rates": {"about": "Each is log₁₀ of a rate in s⁻¹, as ν exp(−E/kT) with that functional's energy. ν is 3.8 THz, the frequency in a sine-shaped well of the limiting hop's r²SCAN height, length and mass. That leaves out the entropy and the number of equivalent hops, which can add two or more decades, and an error of 0.1 eV is 0.75 decades at 400 °C.", "one pair's passages over the highest saddle": {"100 °C": {"r²SCAN": -14.1, "PBEsol": -12.4, "RPBE": -11.6, "optB86b-vdW": -11.7}, "400 °C": {"r²SCAN": -2.2, "PBEsol": -1.3, "RPBE": -0.8, "optB86b-vdW": -0.9}, "800 °C": {"r²SCAN": 3.3, "PBEsol": 3.9, "RPBE": 4.2, "optB86b-vdW": 4.1}}, "one guest atom's, with equilibrium vacancies": {"100 °C": {"r²SCAN": -41.9, "PBEsol": -39.8, "RPBE": -36.1, "optB86b-vdW": -38.0}, "400 °C": {"r²SCAN": -17.6, "PBEsol": -16.5, "RPBE": -14.4, "optB86b-vdW": -15.5}, "800 °C": {"r²SCAN": -6.4, "PBEsol": -5.6, "RPBE": -4.4, "optB86b-vdW": -5.0}}}, "the lowest form, in r²SCAN": {"form": "The guest is on a site of Mo, 0.38 Å from its centre. Empty site: Mo (2.3 Å from the guest).", "guest's nearest atoms' distances, Å": {"Mo": [2.76, 2.76, 2.76, 2.92, 2.93, 2.93, 2.98, 2.99, 2.99, 3.11, 3.38, 3.38, 3.39]}, "guest's Bader charge, e": -0.33, "guest's Bader volume, Å³": 21.8, "guest's moment, μB": 0.0, "relaxation volume, Å³": 0.6, "atoms around the guest (x y z from it, Å)": "Mo -1.88 -1.42 1.43; Mo 1.43 -1.42 -1.88; Mo 1.43 1.88 1.43; Mo -1.82 -1.38 -1.82; Mo -1.82 1.83 1.38; Mo 1.38 1.83 -1.82; Mo -0.22 0.23 2.97; Mo 2.97 0.23 -0.23; Mo -0.23 -2.97 -0.23; Mo -1.79 1.80 -1.79; Mo -3.36 0.23 -0.22; Mo -0.22 0.23 -3.36; Mo -0.22 3.37 -0.22"}, "the highest saddle, in r²SCAN": {"on a hop in which": "an atom of Mo moves 2.66 Å", "that atom's nearest atoms' distances, Å": {"Mo": [2.6, 2.69, 2.69, 2.7, 2.7, 2.82, 3.14, 3.14], "Bi": [3.07]}, "guest's nearest atoms' distances, Å": {"Mo": [2.78, 2.79, 2.79, 2.86, 2.86, 2.87, 2.95, 3.04, 3.07, 3.11, 3.11, 3.26, 3.27, 3.27]}, "guest's Bader charge, e": -0.37, "guest's Bader volume, Å³": 20.7, "guest's moment, μB": 0.0, "relaxation volume, Å³": 1.0, "atoms around the guest (x y z from it, Å)": "Mo -1.53 1.75 -1.54; Mo -1.53 -1.53 1.76; Mo 1.76 -1.53 -1.52; Mo -1.50 1.73 1.73; Mo 1.72 1.73 -1.51; Mo 1.72 -1.50 1.73; Mo 1.71 1.70 1.70; Mo -3.04 0.09 0.09; Mo -0.96 -2.06 -2.06; Mo 0.15 0.16 -3.10; Mo 0.14 -3.11 0.16; Mo 3.25 0.10 0.10; Mo 0.11 0.11 3.26; Mo 0.11 3.27 0.11"}, "path": {"about": "Energies here are r²SCAN's with the quicker settings, over form A, which is the lowest with the final ones. These hops can be repeated without end, and each round advances the guest by 0.91 Å along [1 1 1] on average.", "forms": {"A": {"energy, eV": 0.0, "form": "The guest is on a site of Mo, 0.38 Å from its centre. Empty site: Mo (2.3 Å from the guest)."}, "B": {"energy, eV": 0.99, "form": "The guest is on a site of Mo, 0.03 Å from its centre. Empty site: Mo (4.4 Å from the guest)."}}, "hops": [{"from": "A", "to": "B", "in which": "an atom of Mo moves 2.66 Å", "top, eV": 2.0}, {"from": "B", "to": "A", "in which": "an atom of Mo moves 2.66 Å", "top, eV": 2.0}, {"from": "A", "to": "A", "in which": "the guest moves 1.96 Å", "top, eV": 0.41}]}, "run_times": ["r²SCAN relaxation of the perfect supercell, in our DFT code (108 atoms): 127 s on 16 vCPUs (AMD EPYC).", "r²SCAN single points at the full cutoff, on the fine mesh with a search for lower electronic states, and on the coarse mesh, in our DFT code, 2 runs (107 to 108 atoms): 882 to 1,016 s each on 16 vCPUs (AMD EPYC).", "single points in PBEsol, RPBE, optB86b-vdW, in our DFT code, 2 runs (107 to 108 atoms): 163 to 174 s each on 8 vCPUs (AMD EPYC).", "relaxations of a reference crystal or molecule in each functional, in our DFT code, 4 runs (1 to 6 atoms): 5 to 60 s each on 8 vCPUs (AMD EPYC).", "a search for forms and paths with the learned potential PET-OMat-S 1.0, which only proposes structures (107 atoms): 227 s on 8 vCPUs (AMD EPYC).", "a stretch of the search for the lowest path, which is many r²SCAN relaxations and elastic bands, in our DFT code (107 atoms): 64 s on one H100.", "r²SCAN single points at the full cutoff, on the fine mesh with a search for lower electronic states, and on the coarse mesh, in our DFT code, 4 runs (107 to 108 atoms): 41 to 49 s each on one H100.", "single points in PBEsol, RPBE, optB86b-vdW, in our DFT code, 2 runs (107 to 108 atoms): 19 s each on one H100.", "a search for single sites' forms with the learned potential PET-OMat-S 1.0, which only proposes structures, 2 runs (107 to 108 atoms): 49 to 127 s each on 4 vCPUs (AMD EPYC).", "r²SCAN relaxations of one site, in our DFT code, 2 runs (107 to 108 atoms): 78 to 197 s each on 8 vCPUs (AMD EPYC)."]}